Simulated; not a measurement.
{"formula": "MgMoO4", "space_group": "C2/m", "property": "lattice thermal conductivity", "of": {"temperature_K": 300}, "method": {"name": "the phonons' Boltzmann equation with three-phonon, four-phonon and isotope scattering, and wave-like tunnelling between branches, on forces from r²SCAN", "program": "The DFT code, and phono3py 4.13, with our own scripts for the force constants, the four-phonon rates and the isotopes' scattering", "known_error": "In our test of r²SCAN near 300 K on 44 crystals that are bonded in three dimensions, it lay typically 13% above single crystals' measured values and 50% above polycrystals', and one in ten was off by a factor of 2. Our first tests had four-phonon rates from the quartic constants alone. With this record's method, on r²SCAN's or r²SCAN+rVV10's forces from the DFT code, 68 crystals' conductivities near 300 K lay a median of 12% above their measured values, and missed them by a factor of 1.3 on average. Most of those have no molecular ion."}, "notes": ["The conductivity is a mean over directions, for the perfect lattice as it is at 0 K, whether or not that survives to this temperature.", "The force constants were fitted to the forces in 70 randomly displaced supercells, with Born charges found by perturbation theory with r²SCAN.", "The strongest bonds set the cubic forces' share, which says little of a loosely held atom.", "The carriers' medians are weighted by the heat that each mode carries, and that of the free path needn't be the product of the other two. These medians follow whichever modes still carry the heat, so more scattering can raise them.", "Branches are counted from the lowest at each wavevector.", "The phonons' mesh has 250 wavevectors, and a listed mode's share of the heat is that of all its equivalent wavevectors together. The modes nearest Γ also stand for the longer waves that the mesh misses, so their shares, and those of the lowest frequencies, depend on the mesh.", "Tunnelling between branches is in the conductivity, and is left out of the shares of the heat and of the medians. Tunnelling isn't calculated again for any figure in grains, with one isotope or without four-phonon scattering.", "The grains' walls are taken to scatter every phonon.", "Wavevectors q are in the reciprocal axes of the conventional cell.", "The remaining notes are on the crystal's structure and ground state.", "In a wide-gap oxide of Ti, V, Nb, Ta, Mo or W, the gap in r²SCAN is typically 0 to 15% below the measured edge of absorption, by our tests."], "caution": "Some of these results are doubtful; see the notes after them.", "structure": {"cell": {"a": 10.289, "b": 9.276, "c": 7.042, "beta": 107.12}, "sites": [["Mg", "4g", 0, 0.1793, 0], ["Mg", "4i", 0.201, 0, 0.3579], ["Mo", "4h", 0, 0.2496, 0.5], ["Mo", "4i", 0.2697, 0, 0.905], ["O", "4i", 0.1407, 0, 0.0392], ["O", "4i", 0.1995, 0, 0.6453], ["O", "8j", 0.0417, 0.1527, 0.3037], ["O", "8j", 0.1343, 0.3441, 0.0282], ["O", "8j", 0.1419, 0.3555, 0.6084]], "relaxed_in": "r²SCAN", "starting_structure": "a measured one from the Crystallography Open Database"}, "values": {"conductivity_W_per_m_K": 2.2, "conductivity_by_axis_W_per_m_K": {"a": 2.4, "b": 2.0, "c": 2.3}, "principal_conductivities_W_per_m_K": [2.0, 2.2, 2.4], "isotopically_pure_conductivity_W_per_m_K": 2.2, "conductivity_in_100_nm_grains_W_per_m_K": 1.9, "lattice_thermal_diffusivity_mm2_per_s": 0.98, "isochoric_heat_capacity_MJ_per_m3_K": 2.27, "heat_carriers": {"median_free_path_nm": 9.5, "median_speed_km_per_s": 2.7, "median_lifetime_ps": 3.0, "percent_of_heat_capacity_that_carries_half_the_heat": 1.0}, "frequency_below_which_heat_is_carried_cm-1": {"50%": 59, "90%": 241}, "percent_of_heat_by_frequency_cm-1": {"0 to 50": 43, "50 to 100": 29, "100 to 150": 11, "150 to 200": 5, "200 to 250": 4, "250 to 300": 3, "300 to 350": 2, "over 350": 5}, "percent_of_heat_by_branch": {"1": 26, "2": 22, "3": 7, "4": 6, "5": 5, "6": 2, "7 to 72": 32}, "modes_that_carry_the_most_heat": [{"branch": 1, "at": "q = (1/5, 0, 0)", "equivalent_wavevectors": 2, "frequency_cm-1": 20, "speed_km_per_s": 3.1, "lifetime_ps": 52, "percent_of_heat": 4.6}, {"branch": 2, "at": "q = (1/5, 1/5, 0)", "equivalent_wavevectors": 4, "frequency_cm-1": 29, "speed_km_per_s": 2.9, "lifetime_ps": 22, "percent_of_heat": 3.1}, {"branch": 2, "at": "q = (0, 0, 1/5)", "equivalent_wavevectors": 2, "frequency_cm-1": 27, "speed_km_per_s": 2.8, "lifetime_ps": 29, "percent_of_heat": 3.0}, {"branch": 1, "at": "q = (1/5, 1/5, 0)", "equivalent_wavevectors": 4, "frequency_cm-1": 27, "speed_km_per_s": 3.1, "lifetime_ps": 17, "percent_of_heat": 2.9}, {"branch": 2, "at": "q = (1/5, 0, −1/5)", "equivalent_wavevectors": 2, "frequency_cm-1": 37, "speed_km_per_s": 3.7, "lifetime_ps": 14, "percent_of_heat": 2.4}, {"branch": 3, "at": "q = (0, 1/5, 0)", "equivalent_wavevectors": 2, "frequency_cm-1": 43, "speed_km_per_s": 5.7, "lifetime_ps": 7.3, "percent_of_heat": 2.4}, {"branch": 1, "at": "q = (1/5, 0, −1/5)", "equivalent_wavevectors": 2, "frequency_cm-1": 33, "speed_km_per_s": 3.5, "lifetime_ps": 13, "percent_of_heat": 2.1}, {"branch": 3, "at": "q = (1/5, 0, 0)", "equivalent_wavevectors": 2, "frequency_cm-1": 41, "speed_km_per_s": 6.0, "lifetime_ps": 6.2, "percent_of_heat": 2.0}], "heat_capacity_weighted_anharmonic_linewidth_percent_of_frequency": 3.2, "cubic_forces_at_classical_thermal_displacements_percent_of_harmonic": 14, "four_phonon_percent_of_heat_carrying_phonons_scattering": 15, "tunnelling_percent_of_conductivity": 22}, "ground_state": {"method": "r²SCAN", "program": "dft", "energy_above_hull_meV_per_atom": 0, "magnetic_order": "none"}, "notes_on_the_results": {"notes": ["The isotopes' scattering is by Tamura's formula, with each atom's density of modes from our own sum over 13,888 wavevectors, in place of phono3py's widths.", "The four-phonon rates are our own sum of the golden rule. Beside the quartic constants, their amplitude has the cubic ones in second order, which cancel much of the quartic term where stiff bonds swing.", "Resonances, which the three-phonon rates already count, are subtracted from the four-phonon ones, and a rate that then falls below zero is set to zero.", "The direction of the lowest principal value lies along b.", "The conductivity would be 16% higher without four-phonon scattering, and 2% lower in the relaxation-time approximation.", "Our own correction for the longest sound waves, which phono3py's mesh samples poorly, gives 11% of the conductivity.", "In its harmonic spectrum, by frozen waves, a mode at Γ or on the zone's boundary is too soft, beside the calculation's noise, to be sure of its frequency or that it's real."]}, "run_times": {"this_property": ["Drawing of randomly displaced supercells: 2 s on 4 vCPUs (AMD EPYC).", "r²SCAN single point, 74 runs: from 6 s (72 atoms, 4 k-points) to 30 s (120 atoms, 2×2×2 k-mesh) on 16 vCPUs (AMD EPYC), summing to 17 min.", "r²SCAN DFPT permittivity and Born charges with their ground state (24 atoms, 36 k-points, further k-points of its own for the field's response): 14 s on 16 vCPUs (AMD EPYC).", "phono3py and our own script, phonon Boltzmann transport with three-phonon scattering and randomly sampled four-phonon processes, after a fit of force constants to given forces (24 atoms, 250 three-phonon q-points): 22 min on 16 vCPUs (AMD EPYC).", "Together these used 10 vCPU-hours."]}}